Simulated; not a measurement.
{"formula": "NaBa3Ir2O9", "space_group": "P6_3/mmc", "property": "band gap and magnetic moments under pressure", "method": {"name": "r²SCAN, from cells of slightly less and more volume with the shape and atoms relaxed, at 0 K", "program": "dft", "known_error": "In our tests of r²SCAN on nine mostly stiff crystals without moments, the gap's dE/d ln V was on average 1.0 eV from the measured one and its dE/dP 7 meV per GPa, though a soft crystal's error per GPa can be many times that, and those tests say nothing of a magnet's slopes."}, "notes": ["The remaining notes are on the crystal's structure and ground state.", "The ground state's two gaps alone don't show whether spin–orbit coupling has inverted the bands.", "With spin–orbit coupling a gap in r²SCAN is usually too narrow, unless the bands are inverted, so it needn't be nearer the real one than the gap without.", "The magnetic orders were compared without spin–orbit coupling, which is strong on Ir, and can change which is lowest.", "r²SCAN can choose the wrong magnetic order, or give one to a crystal that really has none."], "caution": "Some of these results are doubtful; see the notes after them.", "structure": {"cell": {"a": 5.9, "c": 14.39}, "sites": [["Na", "2a", 0, 0, 0], ["Ba", "2b", 0, 0, 0.25], ["Ba", "4f", "1/3", "2/3", 0.0888], ["Ir", "4f", "1/3", "2/3", 0.6594], ["O", "6h", 0.5111, 0.0222, 0.25], ["O", "12k", 0.1784, 0.3568, 0.5894]], "relaxed_in": "r²SCAN", "starting_structure": "a calculated one from the Materials Project"}, "values": {"gap_slope_with_pressure_meV_per_GPa": 7.0, "gap_slope_with_log_volume_eV": -0.64, "least_direct_gap_slope_with_log_volume_eV": -0.92, "log_moment_slope_with_log_volume": 0.19, "hydrostatic_bulk_modulus_GPa": 91.1}, "ground_state": {"method": "r²SCAN", "program": "dft", "energy_above_hull_meV_per_atom": 0, "band_gap_eV": 0.33, "band_gap_with_spin_orbit_eV": 0.2, "magnetic_order": "antiferromagnetic"}, "notes_on_the_results": {"notes": ["With 1% less and more volume (steps of 0.01 in ln V), and the shape and atoms relaxed, in the same magnetic order, the pressure changes by +0.93 and −0.89 GPa, which is a bulk modulus of 91.1 GPa. Each 1% of volume changes a by 0.34% and c by 0.32%.", "The r²SCAN gap changes by +6 meV when squeezed and by −6 meV when stretched, so dE/d ln V is −0.64 eV and dE/dP is 7.0 meV per GPa.", "The least direct gap changes by +9 meV when squeezed and by −9 meV when stretched, so its dE/d ln V is −0.92 eV and its dE/dP is 10.1 meV per GPa.", "The integral of the spin density's size, which is 0.33 μB per atom, changes by −0.19% when squeezed and by +0.18% when stretched, so d ln m/d ln V is 0.19.", "A slope of under 1 eV in the volume is within the method's error, so even its sign is unsure.", "Spin–orbit coupling may invert the bands, and these values, which leave it out, could then be far off.", "The remaining notes are on the crystal's structure and ground state.", "The crystal's relaxation began in space group C2/c with 30 atoms in the primitive cell, and ended within 0.03 Å of the higher symmetry of space group P6_3/mmc.", "Against the structure on which the magnetic orders were first compared, the lowest one's relaxation shifts atoms by up to 0.06 Å.", "Without a U, the gap in r²SCAN of a compound with moments on an open d shell can be several times too narrow."]}, "run_times": {"this_property": ["r²SCAN relaxation in a fixed cell, 7 runs (30 atoms, 96 k-points, spin-polarised): from 48 s (1 step) to 3.6 min (5 steps) on 16 vCPUs, summing to 14 min.", "r²SCAN single point with band energies, 3 runs (30 atoms, 96 k-points, spin-polarised): from 33 s to 69 s (both of those: bands at 41 k-points) on 16 vCPUs, summing to 2.5 min.", "Together these used 4.4 vCPU-hours."]}}